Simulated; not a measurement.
{"formula": "Y2Cu2SnSi", "space_group": "P-6m2", "property": "relaxed structure and formation energy", "method": {"name": "r²SCAN", "program": "dft", "known_error": "On alloys and other crystals with few anions or none in our tests, it missed measured formation enthalpies by 0.05 eV per atom and volumes by 1.5% on average. Its competing phases and elements may have used any of our builds. Put on one zero, their energies agreed within 0.13 meV per atom in nine of ten, but about one magnetic run in fifty ended in another state."}, "notes": ["A learned potential took the relaxation's first steps, and DFT finished it. No distortion of lower symmetry was looked for, except any that an order of spins or orbitals brings, so the crystal may be unstable against one.", "The values with spin–orbit coupling rest on a further run, with no atom moved. All the others leave it out.", "The hull is built from a list of measured and predicted phases of these elements, in the same method. Most of those were relaxed by a learned potential and then loosely by DFT, which in a few left the potential's cell as it was.", "In our tests the cohesive energies of 22 transition metals missed by 0.4 eV per atom on average, and a compound carries its elements' errors in proportion.", "The states at the Fermi level are averaged over about 0.1 eV.", "A label such as Cu1 counts that element's sites, in the structure's order.", "The formation energy is relative to hcp Y (ferromagnetic in r²SCAN, unlike the real metal; the moments lower that metal by about 40 meV per Y atom), fcc Cu, grey Sn and diamond Si.", "Our list of phases has no other structure of this formula, so none was compared.", "r²SCAN puts grey tin, the reference for Sn, about 0.1 eV per atom too far below white tin, the metal (against the real difference in Mehl et al., arXiv:2010.07168). So a metal's formation energy can be about 0.1 eV too high for each Sn atom, as our fit to measured intermetallics also finds, with a wide scatter. That changes its energy above the hull only where elemental Sn is a competing phase."], "structure": {"cell": {"a": 4.291, "c": 7.649}, "sites": [["Y", "2g", 0, 0, 0.2379], ["Cu", "1c", "1/3", "2/3", 0], ["Cu", "1f", "2/3", "1/3", 0.5], ["Sn", "1d", "1/3", "2/3", 0.5], ["Si", "1e", "2/3", "1/3", 0]], "relaxed_in": "r²SCAN", "before_relaxation": {"source": "a calculated one from the Open Quantum Materials Database", "space_group": "P-6m2", "cell": {"a": 4.326, "c": 7.523}, "sites": [["Y", "2g", 0, 0, 0.2383], ["Cu", "1c", "1/3", "2/3", 0], ["Cu", "1f", "2/3", "1/3", 0.5], ["Sn", "1d", "1/3", "2/3", 0.5], ["Si", "1e", "2/3", "1/3", 0]]}}, "values": {"formation_energy_eV_per_atom": -0.642, "energy_above_hull_meV_per_atom": 67, "cohesive_energy_eV_per_atom": 4.63, "band_gap_eV": 0.0, "states_at_fermi_level_per_eV_per_atom": 0.34, "unenhanced_sommerfeld_coefficient_mJ_per_K2_per_mol_of_atoms": 0.81, "density_g_per_cm3": 6.15, "volume_Å3_per_atom": 20.33, "magnetic_order": "none", "formation_energy_with_spin_orbit_eV_per_atom": -0.643, "band_gap_with_spin_orbit_eV": 0.0, "states_at_fermi_level_with_spin_orbit_per_eV_per_atom": 0.35, "dimensions_of_bonding": 3, "is_polar": false, "nearest_neighbours_Å": {"Cu–Si": 2.48, "Cu–Sn": 2.48, "Y–Cu": 3.07}, "neighbours": {"Y": "6 Cu (3 at 3.07 and 3 at 3.19 Å), 3 Si at 3.07 Å, 3 Sn at 3.19 Å and 1 Y at 3.64 Å", "Cu1": "3 Si at 2.48 Å and 6 Y at 3.07 Å", "Cu2": "3 Sn at 2.48 Å and 6 Y at 3.19 Å", "Sn": "3 Cu at 2.48 Å and 6 Y at 3.19 Å", "Si": "3 Cu at 2.48 Å and 6 Y at 3.07 Å"}, "lowest_mixture_of_other_formulas": [{"formula": "YCuSi", "space_group": "P6_3/mmc", "share_of_atoms": 0.5, "formation_energy_eV_per_atom": -0.736, "structure_is_from": "the Materials Project"}, {"formula": "YCuSn", "space_group": "F-43m", "share_of_atoms": 0.5, "formation_energy_eV_per_atom": -0.681, "structure_is_from": "our own calculations"}], "energy_above_that_mixture_meV_per_atom": 67}, "notes_on_the_results": {"notes": ["No lower state came from starting with parallel spins."]}, "run_times": {"relaxation_and_ground_state": ["The learned potential PET-MAD, first guess at the structure, which DFT may not use (6 atoms): 14 s on 4 vCPUs (AMD EPYC).", "r²SCAN single point, 5 runs (6 atoms): from 6 s (320 k-points, light settings) to 17 s (320 k-points, spin-polarised, light settings) on 4 vCPUs (AMD EPYC), summing to 55 s.", "r²SCAN relaxation (6 atoms, 405 k-points, 4 steps): 14 s on 4 vCPUs (AMD EPYC).", "r²SCAN single point with band energies (6 atoms, 405 k-points, bands at 155 k-points): 18 s on 4 vCPUs (AMD EPYC).", "r²SCAN single point with density of states (6 atoms, 196 k-points, 1,568-point k-mesh for the density of states): 15 s on 4 vCPUs (AMD EPYC).", "r²SCAN+SOC single point with density of states (6 atoms, 196 k-points, 1,568-point k-mesh for the density of states): 16 s on 16 vCPUs (AMD EPYC).", "Together these used 12 vCPU-minutes."]}}